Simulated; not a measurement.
{"formula": "MnFe3Rh4", "space_group": "P4/mmm", "property": "orbital make-up of the electronic states", "method": {"name": "r²SCAN, with Löwdin's projections of the states", "program": "our DFT code", "known_error": "In our tests on 61 crystals, our DFT code and VASP agreed within 0.05 eV on a centre and 1 point on a share nine times in ten, but another choice of orbitals often changes a share by 10 to 60% of itself, and typically moves a centre by 0.1 eV, or by 0.3 for an early metal's d and 0.7 for a metal's p."}, "notes": ["Our DFT code projects the states on free atoms' orbitals, made orthogonal by Löwdin's method, and our own script averages over energy, so counts and shares are approximate.", "A shell's centre is the mean energy of the middle 80% of its filled states, over all its element's atoms, and its marks are the means around their 10% and 90% points. Its count includes its share of the bonds, so a formally empty shell has one too.", "Energies are from the Fermi level, and states are counted down to −12 eV. A shell may have gaps between its marks, so its centre is a mean and needn't be a level. Weight in a distant band can pull a mark far out, and the centre too.", "Densities of states are of both spins, and are converged to about 5%, except beside narrow peaks and in dips. Those at the Fermi level are averaged over about 0.1 eV, so beside a steep edge they take in its tail.", "The rest of the states lies in shells that aren't named, such as most elements' outer s, or in no orbital, as between the atoms. Most metals' empty p shells aren't projected on, so their neighbours' counts and shares take in part of that weight.", "The remaining notes are on the crystal's structure and ground state.", "r²SCAN can give a metal moments that are too large, or that the real one lacks, and can choose the wrong order."], "caution": "The crystal's structure or ground state is in some doubt; see the notes after the results.", "values": {"filled_shells": {"Mn 3d": {"electrons_per_atom": 5.5, "centre_eV": -2.79, "lower_mark_eV": -4.9, "upper_mark_eV": -1.1}, "Fe 3d": {"electrons_per_atom": 6.4, "centre_eV": -4.15, "lower_mark_eV": -5.8, "upper_mark_eV": -1.8}, "Rh 4d": {"electrons_per_atom": 8.4, "centre_eV": -3.14, "lower_mark_eV": -5.4, "upper_mark_eV": -1.4}}, "states_at_the_fermi_level_per_eV_per_atom": 0.33, "mean_states_per_eV_per_atom_in_ranges_from_the_fermi_level": {"−1.5 to 0 eV": 0.63, "−0.3 to 0 eV": 0.22, "0 to 0.3 eV": 0.7, "0 to 1.5 eV": 1.16}, "shares_at_the_fermi_level_percent": {"Fe 3d": 61, "Rh 4d": 18, "Mn 3d": 5, "the rest": 16}, "states_at_the_fermi_level_per_eV_per_atom_of_its_element": {"Mn 3d": 0.13, "Fe 3d": 0.54, "Rh 4d": 0.12}}, "structure": {"cell": {"a": 4.255, "c": 6.019}, "sites": [["Mn", "1a", 0, 0, 0], ["Fe", "1b", 0, 0, 0.5], ["Fe", "1c", 0.5, 0.5, 0], ["Fe", "1d", 0.5, 0.5, 0.5], ["Rh", "4i", 0, 0.5, 0.2546]], "relaxed_in": "r²SCAN", "starting_structure": "a calculated one from the Alexandria database"}, "ground_state": {"method": "r²SCAN", "program": "our DFT code", "energy_above_hull_meV_per_atom": 0, "magnetic_order": "ferromagnetic"}, "notes_on_the_results": {"notes": ["Within 1.5 eV of the Fermi level the density of states, per eV and atom and averaged over about 0.1 eV, is highest (1.56) at +0.75 eV. It stays above half of that from +0.18 to +1.48 eV. Within 1.5 eV of the Fermi level it is lowest (0.17) at −0.35 eV.", "The remaining notes are on the crystal's structure and ground state.", "The ground state leaves out spin–orbit coupling, which is strong on Rh, and can change or remove the moments, and with them the order and any gap."]}, "run_times": {"this_property": ["Our DFT code, r²SCAN single point with density of states (8 atoms, 384 k-points, 2,816-point k-mesh for the density of states, spin-polarised): 28 s on 16 vCPUs (AMD EPYC)."]}}